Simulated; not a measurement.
{"formula": "CuAl2Se4", "space_group": "I-42m", "property": "electric field gradients and quadrupole couplings", "method": {"name": "r²SCAN", "program": "dft", "known_error": "In our tests on 74 crystals, 83 quadrupole couplings of various elements lay typically 10% from the measured ones, and within 25% four times in five, though small ones can be far off."}, "notes": ["The gradients are for atoms at rest. Vzz is the tensor's principal value of largest size. A coupling is the size of eQVzz/h, for the isotope's tabulated quadrupole moment Q (Stone, IAEA, INDC(NDS)-0833, 2021)."], "caution": "Some of these results are doubtful; see the notes after them.", "structure": {"cell": {"a": 5.301, "c": 11.65}, "sites": [["Cu", "2a", 0, 0, 0], ["Al", "4d", 0, 0.5, 0.25], ["Se", "8i", 0.239, 0.239, 0.3784]], "relaxed_in": "r²SCAN", "starting_structure": "a calculated one from the Alexandria database"}, "values": {"sites": {"Cu": {"Vzz_1e21_V_per_m2": 1.36, "asymmetry": 0.0, "Vzz_axis": "along c", "isotope": "63Cu", "quadrupole_coupling_size_MHz": 7.22, "highest_NQR_line_MHz": 3.61}, "Al": {"Vzz_1e21_V_per_m2": -0.23, "asymmetry": 0.0, "isotope": "27Al", "quadrupole_coupling_size_MHz": 0.821, "highest_NQR_line_MHz": 0.246}, "Se": {"Vzz_1e21_V_per_m2": -7.79, "asymmetry": 0.42}}}, "ground_state": {"method": "r²SCAN", "program": "dft", "energy_above_hull_meV_per_atom": 40, "magnetic_order": "none"}, "notes_on_the_results": {"notes": ["By Löwdin's projections, Cu's d orbitals hold 9.70 electrons, and dxy + dx²−y² − (dxz + dyz)/2 − dz² is +0.09, with z along the axis of Vzz. These counts move charge from anions to cations, so they compare only between sites with like neighbours, and to about 0.03 electron. A positive imbalance makes Vzz more positive, but uneven p orbitals, which aren't counted, often outweigh it.", "At Al and Se, a coarser mesh of k-points may change the gradient by up to a quarter, or by 0.04 × 10²¹ V/m² where it is small."]}, "run_times": {"this_property": ["r²SCAN single point with electric field gradients (7 atoms, 3,087 k-points): 15 s on 16 vCPUs (AMD EPYC).", "r²SCAN single point with electric field gradients (7 atoms, 1,152 k-points): 31 s on 4 vCPUs (AMD EPYC).", "r²SCAN single point (7 atoms, 600 k-points): 24 s on 4 vCPUs (AMD EPYC).", "Together these used 7.7 vCPU-minutes."]}}